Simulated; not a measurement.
{"formula": "BaNiIrO6", "space_group": "P312", "property": "refractive index and optical absorption", "method": {"name": "r²SCAN+U by independent particles, moved to HSE06's gap, without excitons, local fields, phonons or spin–orbit coupling", "program": "dft"}, "notes": ["Spin–orbit coupling, which is left out, may change the gap and this spectrum.", "The onsets share the error of HSE06's gap. In our one test on a magnet of a 4d or 5d metal HSE06's gap was about 2 eV wider than the measured one, and in 44 magnetic insulators of 3d metals it missed by 0.7 eV on average.", "The remaining notes are on the crystal's structure and ground state.", "The magnetic orders were compared without spin–orbit coupling, which is strong on Ir, and can change which is lowest.", "r²SCAN+U can choose the wrong magnetic order, or give one to a crystal that really has none."], "caution": "Some of these results are doubtful; see the notes after them.", "values": {"refractive_index_at_long_wavelengths": 2.58, "electronic_permittivity": 6.64, "refractive_index_at_589_nm": 2.69, "refractive_index_at_589_nm_by_polarisation": {"across c": 2.72, "along c": 2.64}, "birefringence_at_long_wavelengths": 0.318, "birefringence_at_589_nm": 0.182, "abbe_number": null, "onset_of_direct_absorption_at_1_per_μm_eV": 1.8, "onset_above_band_gap_eV": 0.05, "onset_of_direct_absorption_at_10_per_μm_eV": 2.01, "direct_absorption_at_589_nm_per_μm": 5.7, "efficiency_of_an_ideal_solar_cell_0.5_μm_thick_by_direct_absorption_percent": 25.9}, "structure": {"cell": {"a": 5.035, "c": 5.815}, "sites": [["Ba", "1a", 0, 0, 0], ["Ni", "1d", "1/3", "2/3", 0.5], ["Ir", "1f", "2/3", "1/3", 0.5], ["O", "6l", 0.3713, -0.0082, 0.6799]], "relaxed_in": "r²SCAN+U (U = 2.4 eV on Ni)", "starting_structure": "a calculated one from the Alexandria database"}, "ground_state": {"method": "r²SCAN+U", "program": "dft", "energy_above_hull_meV_per_atom": 64, "magnetic_order": "antiferromagnetic"}, "notes_on_the_results": {"notes": ["The shift to HSE06's gap, of 1.21 eV, is probably set by d or f levels. It would then be false for the other transitions, and this spectrum far from the real one.", "Every transition is moved up by 1.21 eV, which makes the least direct gap 1.79 eV, as in HSE06. The band gap in HSE06 is 1.75 eV, and without phonons nothing is absorbed between the two.", "The transition across r²SCAN+U's least direct gap is forbidden or nearly so: its Kane energy 2|p|²/m is under 0.01 eV. No transition at that point up to 3.0 eV higher has a mean Kane energy of 1 eV.", "The polarisations' onsets lie close together: their spread, from where one reaches 1 per μm to where all do, is 0.03 eV.", "Up to 9 eV, the mean ε₂, smoothed, has 5 peaks, of which the lowest in energy and the most prominent are 2.0 at 2.0 eV, 9.3 at 3.4 eV, 7.8 at 4.3 eV and 7.6 at 8.0 eV.", "Light of 589 nm lies above the direct gap, so the index there is the real part of a complex one, which we haven't tested and which can change fast with the wavelength. The mean index doesn't rise from 656 nm to 486, where it is 3.14 and 2.89, so it has no Abbe number.", "Sunlight (AM1.5G) offers 21.0 mA/cm² above the band gap of 1.75 eV, of which a film 500 nm thick on a mirror, with no reflection at its front, absorbs 19.4. With only the radiative loss of a perfect absorber with that gap, a film's efficiency would be 25.9%. That is as uncertain as the absorption near the edge.", "The shift exceeds the gap that it corrects, so the strength of the absorption near the edge is uncertain. Where that absorption is strong, the index is uncertain too, even at long wavelengths. In a magnet one shift for all transitions is crude, and those within an ion's own shell, which colour many such crystals, are missing. Its magnetic order, with its orbitals, has less symmetry than the given structure, and so adds to any difference between polarisations. Domains, or warmth, would average that part out. If p, d or f levels of Ir form a band edge, spin–orbit coupling mixes them, which can brighten a weak or forbidden transition, though not one that parity forbids.", "The order of its spins splits polarisations that the given structure makes alike, so the spread of the onsets is unsure, and the birefringence may owe something to that order.", "HSE06 can hold up moments and open a false gap in a compound of a 4d or 5d metal that is really a metal, as many ruthenates and molybdates are.", "If this gap lies between the filled and the empty d levels of Ni, HSE06 may overstate it, since in pyrite it sets such levels over 1 eV farther apart than GW does (Zhang and Jiang, 2021, Front. Chem. 9, 747972). The onsets would then be too high, and the index too low.", "The remaining notes are on the crystal's structure and ground state.", "In its magnetic order, a distortion shifts atoms by up to 0.01 Å, which is averaged out in the structure that is given.", "The crystal has moments on Ir, which has no U, and in our tests on such compounds the gap in r²SCAN+U was typically a third of HSE06's."], "on_the_method": {"known_error": "In our test on pyrite, in which so large a shift was set by d levels, this method put the edge of absorption over 1 eV too high."}}, "run_times": {"this_property": ["HSE06 single point with band energies (36 atoms, 16 k-points, bands at 5 k-points, spin-polarised): 1.9 min on 32 vCPUs (AMD EPYC).", "r²SCAN+U single point with independent-particle optics, 2 runs (36 atoms, 128 k-points, spin-polarised): 6.2 min (1 k-point for the optics, 106 empty bands) and 2.9 h (169 empty bands) on 16 vCPUs (AMD EPYC).", "Together these used 50 vCPU-hours."]}}